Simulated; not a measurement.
{"formula": "AuSn4Sb", "space_group": "Cmcm", "property": "plasma frequency and Fermi velocity", "method": {"name": "r²SCAN", "program": "The DFT code and BoltzTraP2 26.3.1", "known_error": "In our tests on 28 metals, its plasma frequencies missed the measured ones by 13% in the median and were mostly too high, most of all in the magnets Fe and FeSn, at 1.7 and 2.6 times the measured."}, "notes": ["BoltzTraP2 interpolated the bands from 3907 irreducible k-points. The sums over the Fermi surface are at 300 K, without spin–orbit coupling. The plasma frequency is Drude's, unscreened. All electrons are taken to have one mean free path λ, which isn't calculated. Correlations that make electrons heavier are left out.", "The remaining notes are on the crystal's structure and ground state.", "r²SCAN puts grey tin, the reference for Sn, about 0.1 eV per atom too far below white tin, the metal (against the real difference in Mehl et al., arXiv:2010.07168). So a metal's formation energy can be about 0.1 eV too high for each Sn atom, as our fit to measured intermetallics also finds, with a wide scatter. That changes its energy above the hull only where elemental Sn is a competing phase."], "structure": {"cell": {"a": 6.065, "b": 17.785, "c": 5.872}, "sites": [["Au", "4c", 0, 0.1481, 0.25], ["Sn", "4c", 0, 0.3015, 0.25], ["Sn", "4c", 0, 0.6702, 0.25], ["Sn", "8g", 0.2473, 0.5131, 0.25], ["Sb", "4c", 0, 0.8472, 0.25]], "relaxed_in": "r²SCAN", "starting_structure": "a calculated one from the Alexandria database"}, "values": {"plasma_frequency_eV": 6.13, "rms_fermi_velocity_1e5_m_per_s": 9.57, "resistivity_times_mean_free_path_1e-16_ohm_m2": 13.1, "lowest_plasma_frequency_eV": 4.38, "highest_plasma_frequency_eV": 7.28, "resistivity_times_mean_free_path_along_best_axis_1e-16_ohm_m2": 9.63, "resistivity_times_mean_free_path_along_worst_axis_1e-16_ohm_m2": 23.9}, "ground_state": {"method": "r²SCAN", "program": "dft", "energy_above_hull_meV_per_atom": 118, "magnetic_order": "none"}, "notes_on_the_results": {"notes": ["The plasma frequency is 7.28 eV along c, 6.38 along a and 4.38 along b, with a root mean square of 6.13. On their own k-mesh, these sums have 0.41 states per eV and atom at the Fermi level.", "The resistivity times λ is 9.63 × 10⁻¹⁶ Ω m² along c, 11.9 along a and 23.9 along b, with a harmonic mean of 13.1.", "The remaining notes are on the crystal's structure and ground state.", "The crystal's relaxation began in space group C2/c with 12 atoms in the primitive cell, and ended within 0.03 Å of the higher symmetry of space group Cmcm."]}, "run_times": {"this_property": ["r²SCAN single point with band energies, 12 runs (12 atoms, 135 k-points): from 23 s (bands at 77 k-points) to 1.9 min (bands at 1,303 k-points) on 16 vCPUs, summing to 10 min.", "BoltzTraP2, band interpolation and Boltzmann transport, 4 runs (12 atoms): from 13 s (10 bands, 77 irreducible k-points) to 26 s (11 bands, 1,412 irreducible k-points) on 4 vCPUs (Intel Xeon), summing to 76 s.", "BoltzTraP2, band interpolation and Boltzmann transport (12 atoms, 11 bands, 3,907 irreducible k-points): 48 s on 32 vCPUs (AMD EPYC).", "Together these used 3.2 vCPU-hours."]}}